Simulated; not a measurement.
{"formula": "C10H11AuIN3", "space_group": "P-1", "property": "effective masses", "method": {"name": "r²SCAN+rVV10 without spin–orbit coupling or phonons, as the bare bands' conductivity masses, averaged over each edge's carriers at 300 K", "program": "The DFT code and BoltzTraP2 26.3.1"}, "notes": ["A carrier's mass is the harmonic mean over directions.", "The distance to the next band is the least at one k-point, among the states within 0.1 eV of the edge.", "Spin–orbit coupling on its heavy atoms can change the masses markedly.", "Values are capped at 50 mₑ. A heavier mass is only rough, and the interpolation's noise can make it far too light.", "Coordinates of k are in the reciprocal axes of the conventional cell.", "The remaining notes are on the crystal's structure and ground state.", "In our tests on compounds of Rh, Ir, Pd, Pt or Au with oxygen or a halogen, the gap in r²SCAN+rVV10 was typically 30 to 50% narrower than HSE06's, which may itself be too wide.", "With spin–orbit coupling a gap in r²SCAN+rVV10 is usually too narrow, so it needn't be nearer the real one than the gap without."], "caution": "Some of these results are doubtful; see the notes after them.", "structure": {"cell": {"a": 6.399, "b": 8.626, "c": 11.606, "alpha": 68.6, "beta": 86.08, "gamma": 73.08}, "sites": [["Au", "1a", 0, 0, 0], ["Au", "1d", 0.5, 0, 0], ["C", "2i", 0.0368, 0.28, 0.514], ["C", "2i", 0.0922, 0.1452, 0.361], ["C", "2i", 0.1024, 0.5811, 0.2149], ["C", "2i", 0.1231, 0.7595, 0.993], ["C", "2i", 0.1313, 0.7918, 0.6703], ["C", "2i", 0.1751, 0.1796, 0.4536], ["C", "2i", 0.1857, 0.6563, 0.5172], ["C", "2i", 0.2214, 0.8307, 0.7697], ["C", "2i", 0.2695, 0.6937, 0.6082], ["C", "2i", 0.2671, 0.5345, 0.9355], ["N", "2i", 0.1518, 0.6071, 0.0871], ["N", "2i", 0.1983, 0.7115, 0.8949], ["N", "2i", 0.2403, 0.466, 0.0538], ["H", "2i", -0.0221, 0.513, 0.2432], ["H", "2i", 0.0442, 0.7082, 0.2228], ["H", "2i", 0.1038, 0.3073, 0.5854], ["H", "2i", 0.1354, 0.961, 0.7678], ["H", "2i", 0.2, 0.0675, 0.3135], ["H", "2i", 0.2505, 0.505, 0.2728], ["H", "2i", 0.2943, 0.5785, 0.4702], ["H", "2i", 0.3484, 0.1283, 0.4794], ["H", "2i", 0.3362, 0.4602, 0.8773], ["H", "2i", 0.395, 0.8221, 0.7587], ["H", "2i", 0.4437, 0.6463, 0.6311], ["I", "2i", 0.4923, 0.1858, 0.7682]], "relaxed_in": "r²SCAN+rVV10", "starting_structure": "a measured one from the Crystallography Open Database"}, "values": {"electron_mass_mₑ": 4.5, "electron_masses_by_direction_mₑ": {"along a": 1.9, "at 18° from b": 13, "normal to the ab plane": 20}, "electron_density_of_states_mass_mₑ": 4.8, "effective_density_of_conduction_states_at_300_K_per_cm3": 2.6e+20, "conduction_bottom_at": "zone-boundary point k = (0, 0.5, 0)", "distance_to_the_next_conduction_band_eV": 0.32, "hole_mass_mₑ": 0.84, "hole_masses_by_direction_mₑ": {"along a": 0.29, "at 17° from b": 18, "at 3° from the normal to the ab plane": "over 50"}, "hole_density_of_states_mass_mₑ": 3.0, "effective_density_of_valence_states_at_300_K_per_cm3": 1.3e+20, "valence_top_at": "zone-boundary point k = (0, 0.5, 0)", "distance_to_the_next_valence_band_eV": 0.62}, "ground_state": {"method": "r²SCAN+rVV10", "program": "dft", "energy_above_hull_meV_per_atom": 226, "magnetic_order": "none"}, "notes_on_the_results": {"notes": ["Holes, whose edge lies at the zone-boundary point k = (0, 0.5, 0): 0.29 mₑ along a, 17.5 at 17° from b and 150 at 3° from the normal to the ab plane, with a harmonic mean of 0.84. Their density-of-states mass, with all bands and valleys, is 3.00 mₑ. At the edge's own wavevector, the next band lies 0.75 eV lower. Among the states within 0.1 eV of the edge, that vertical distance falls to about 0.62 eV.", "The remaining notes are on the crystal's structure and ground state.", "Its volume ends 6% smaller than in the measured structure from which it began. The calculation leaves out thermal and zero-point expansion."], "on_the_method": {"known_error": "We have no test on bands as narrow as its electrons', whose masses depend strongly on the functional, and whose real carriers often hop as small polarons, while in our tests the holes' masses of nine semiconductors were 13% off HSE06's."}}, "run_times": {"this_property": ["r²SCAN+rVV10 single point with band energies, 6 runs (52 atoms, 24 k-points): from 11 s (bands at 1 k-point) to 1.7 min (bands at 320 k-points) on 16 vCPUs, summing to 4.5 min.", "BoltzTraP2, band interpolation and Boltzmann transport (52 atoms, 4 bands, 523 irreducible k-points): 6 s on 4 vCPUs (AMD EPYC).", "Together these used 72 vCPU-minutes."]}}